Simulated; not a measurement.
{"material": "amorphous SiO₂/largely crystalline HfO₂ with an oxide layer of 75% U and 25% Te", "family": "dipole layers between amorphous silica and largely crystalline hafnia", "design": {"dopant": "Te", "codopant": "U", "share": 75}, "added_cations_1e14_per_cm2": {"Te": 1.81, "U": 5.44}, "method": "Learned potentials made this structure. NEP89 quenched the two films, and PET-MAD relaxed them, and then, with every mass set to 25 u, melted the middle of the stack at 5000 K, held it at 3200 K for 4.5 ps, cooled it to 1400 K in 9 ps and then to 100 K, and relaxed it. r²SCAN at 500 eV (PAW, Γ point, dipole correction) then relaxed it for up to 12 steps, towards 0.12 eV/Å. Atoms tagged 0 stayed where the potentials put them, and those tagged 2 moved as one body. The undoped stacks' and crystalline oxides' values were calculated beforehand in the DFT code, with the same PAW files. A threshold shift is the vacuum step of a blank, which is the same stack with a layer of HfO₂, less this stack's.", "check_against_measurements": "This method missed its check: for six elements, differences between mean shifts were 0.32 V off, where 0.25 was allowed and predicting no change gives 0.44. That supports a large change's direction, and not its size. The other quantities are unchecked. No measured shift was compared for Te. No measured shift was compared for U.", "limits": "There is no silicon channel, gate metal or fixed charge, and the layer was put at the interface by hand. The potentials have no explicit long-range electrostatics. PET-MAD's energies favour large dipoles more than r²SCAN's do, so it probably exaggerates differences between layers. The slab's free faces can set its gap. The melt's height is fixed by an assumed volume for each oxide, which the added thickness mostly repeats.", "note": "This is one small glass. Its step scatters from glass to glass by 0.6 to 1.2 V, depending on the layer, so only the mean of many is a prediction. A state's shares are as the DFT code divides it among the atoms, and another division would give other shares.", "zero_of_the_shifts": "The blank only adds HfO₂ to HfO₂, which should shift nothing, yet its vacuum step lies 0.26 ± 0.05 V from that of the stack with no layer, for an unknown cause. So the zero of these shifts is unsure by about that much, and those from the blank were mostly more negative than the measured ones.", "threshold_shift_of_all_cells_V": {"mean": -0.305, "standard_error": 0.071, "cells": 121, "mean_from_the_stack_with_no_layer": -0.029}, "r2SCAN": {"vacuum_step_hafnia_less_silica_eV": -1.824, "slab_gap_eV": 1.146, "highest_filled_state_shares": {"Si": 0.01, "O": 0.86, "Hf": 0.0, "Te": 0.13, "U": 0.0}, "lowest_empty_state_shares": {"Si": 0.0, "O": 0.15, "Hf": 0.01, "Te": 0.0, "U": 0.84}, "threshold_shift_V": -0.198, "largest_force_left_eV_per_angstrom": 0.108, "dopants": {"Te": {"effective_coordination_number": 2.79, "oxygen_bond_angstrom": 1.886, "share_of_its_oxygens_on_Si": 0.33, "share_of_its_oxygens_on_Hf": 0.33}, "U": {"effective_coordination_number": 4.44, "oxygen_bond_angstrom": 2.003, "share_of_its_oxygens_on_Si": 0.15, "share_of_its_oxygens_on_Hf": 0.48}}, "Si_O_Si_bridges": 44, "oxygens_on_one_Si": 8, "O_O_bonds": 0}, "structure_from_the_learned_potentials": {"cell_angstrom": [10.5, 10.5, 31.0], "elements": "Si O Si O Si O Si Si O O O Si O Si O O O Si O O O O Si O Si O O O O Si O O O O O O Si Si Si Si Si O O O O O Si O O O O O O O O O Si O O O Si Si O O O Si O Si O O Si Si O O Hf Hf O O Hf O Hf O O O O Hf Hf O Hf O Hf O O Hf O O O O O Hf O Hf O O O O Hf O O O O Hf O O Hf O O Hf Hf O O Hf O Hf Hf O Hf O O O Hf O O O Hf O O O O O O Hf Hf O Te O Te O U O O O U O U U O O O U O O O O O O O O O O O U O O", "tags": "010100001111110111111101100110010010111010000111100000100001010011010010121221122121122112221112211121211111221211112211122212121221221222121222111111111111111111111111111111", "positions_angstrom": [[3.743, 9.258, 7.591], [7.564, 5.577, 11.275], [0.996, 9.025, 6.75], [4.209, 2.766, 11.447], [5.669, 6.847, 7.757], [3.729, 0.395, 7.805], [1.188, 6.043, 6.43], [9.689, 3.949, 6.199], [8.43, 1.758, 11.077], [6.914, 7.785, 16.542], [8.988, 4.714, 13.458], [8.712, 0.965, 9.641], [1.444, 8.247, 10.905], [0.878, 7.882, 15.208], [6.398, 7.084, 9.182], [3.881, 7.368, 11.861], [3.274, 0.677, 12.455], [7.555, 5.214, 12.852], [0.109, 4.443, 10.236], [9.157, 10.002, 10.203], [6.498, 3.959, 12.873], [10.147, 6.837, 15.187], [3.985, 4.706, 6.552], [2.068, 4.906, 11.929], [4.609, 1.575, 12.439], [5.349, 4.508, 5.626], [6.988, 3.467, 7.46], [0.554, 4.995, 17.8], [2.481, 3.586, 9.668], [10.188, 5.199, 8.865], [9.614, 4.097, 7.826], [9.829, 8.246, 12.288], [8.946, 6.193, 9.149], [3.477, 3.138, 6.79], [9.43, 6.774, 19.914], [4.702, 2.614, 8.872], [6.392, 2.929, 14.128], [7.551, 1.106, 12.312], [4.061, 3.513, 10.029], [4.295, 1.884, 7.487], [1.443, 3.807, 10.902], [2.595, 9.152, 6.442], [4.532, 5.652, 7.802], [8.241, 4.316, 5.494], [0.747, 9.041, 8.361], [1.238, 2.325, 11.59], [0.884, 8.661, 12.375], [7.717, 8.059, 10.914], [1.519, 7.982, 13.685], [8.18, 1.117, 6.455], [0.695, 7.567, 6.083], [9.844, 1.242, 8.465], [0.072, 10.287, 6.262], [0.232, 5.026, 5.613], [1.957, 0.183, 10.157], [2.716, 5.594, 6.027], [6.854, 4.629, 6.308], [5.634, 1.477, 6.675], [7.288, 1.22, 8.866], [0.415, 9.397, 15.627], [9.772, 1.103, 6.813], [8.724, 9.115, 11.511], [5.046, 8.304, 7.255], [3.22, 8.6, 8.984], [4.578, 5.007, 10.419], [7.679, 6.68, 10.093], [6.85, 6.189, 6.818], [1.814, 9.14, 9.615], [0.929, 5.877, 8.041], [10.278, 2.436, 6.015], [1.845, 0.811, 11.662], [7.044, 1.832, 7.37], [6.829, 1.216, 21.397], [2.998, 3.077, 23.494], [5.173, 1.442, 20.093], [1.749, 6.569, 25.08], [5.852, 4.824, 25.504], [7.619, 1.858, 13.774], [2.772, 10.064, 21.431], [0.602, 4.82, 25.506], [1.749, 3.072, 25.08], [1.624, 1.328, 21.476], [8.247, 3.071, 23.494], [0.884, 1.592, 14.899], [6.852, 1.749, 17.358], [9.661, 8.32, 23.976], [6.999, 3.072, 25.08], [4.109, 1.439, 21.847], [2.692, 3.156, 21.384], [0.604, 8.32, 25.5], [4.411, 8.324, 23.976], [5.526, 10.073, 23.69], [1.612, 8.331, 21.798], [5.418, 4.914, 19.976], [9.473, 10.006, 19.868], [0.604, 1.322, 25.503], [8.246, 6.575, 23.493], [6.628, 6.636, 19.804], [6.934, 6.284, 13.908], [5.344, 8.266, 20.128], [3.045, 4.825, 25.452], [7.951, 6.583, 21.318], [0.275, 6.568, 23.69], [8.669, 0.07, 16.767], [4.13, 8.284, 21.879], [1.482, 9.937, 19.816], [8.082, 10.093, 21.34], [9.4, 8.361, 21.888], [0.277, 3.072, 23.69], [2.995, 10.071, 23.492], [6.057, 4.808, 17.91], [9.662, 4.82, 23.977], [4.968, 8.558, 18.104], [6.902, 8.434, 21.506], [0.276, 1.185, 19.941], [4.319, 10.086, 20.188], [8.296, 1.325, 25.452], [1.748, 10.07, 25.077], [0.242, 8.373, 20.333], [9.418, 1.32, 21.814], [4.18, 6.608, 20.014], [9.662, 1.322, 23.976], [5.853, 1.322, 25.505], [6.997, 6.573, 25.079], [8.024, 2.958, 21.278], [3.046, 8.322, 25.45], [2.774, 6.587, 21.417], [3.046, 1.324, 25.445], [6.882, 4.776, 21.476], [8.293, 4.823, 25.448], [4.411, 4.823, 23.977], [9.422, 4.689, 21.587], [8.297, 8.322, 25.452], [8.246, 10.074, 23.495], [9.823, 4.899, 15.22], [5.525, 3.072, 23.692], [2.996, 6.572, 23.493], [5.854, 8.325, 25.503], [4.472, 5.873, 15.56], [0.273, 10.071, 23.69], [4.366, 1.011, 18.091], [4.414, 1.322, 23.974], [7.0, 10.072, 25.081], [5.525, 6.574, 23.689], [2.871, 1.21, 16.913], [1.402, 4.733, 15.122], [3.93, 5.625, 12.2], [6.571, 3.03, 19.728], [2.516, 5.221, 16.609], [4.117, 4.827, 21.832], [1.186, 3.128, 19.8], [4.962, 2.156, 13.925], [6.371, 5.974, 15.996], [6.777, 9.976, 19.285], [6.264, 9.849, 17.331], [0.15, 4.957, 19.747], [6.511, 3.726, 15.503], [0.88, 10.301, 12.493], [8.595, 4.7, 18.784], [10.068, 0.834, 15.853], [1.987, 7.269, 16.223], [2.968, 3.036, 16.718], [9.38, 2.936, 16.236], [1.068, 1.156, 17.763], [1.576, 4.899, 21.497], [1.419, 6.752, 19.785], [8.129, 10.13, 12.619], [9.109, 2.418, 19.544], [5.684, 10.155, 15.66], [5.988, 0.925, 11.888], [8.259, 5.363, 16.391], [7.743, 3.324, 17.802], [4.055, 3.138, 19.902], [3.412, 5.336, 18.152]]}, "structure_after_r2SCAN": {"cell_angstrom": [10.5, 10.5, 31.0], "elements": "Si O Si O Si O Si Si O O O Si O Si O O O Si O O O O Si O Si O O O O Si O O O O O O Si Si Si Si Si O O O O O Si O O O O O O O O O Si O O O Si Si O O O Si O Si O O Si Si O O Hf Hf O O Hf O Hf O O O O Hf Hf O Hf O Hf O O Hf O O O O O Hf O Hf O O O O Hf O O O O Hf O O Hf O O Hf Hf O O Hf O Hf Hf O Hf O O O Hf O O O Hf O O O O O O Hf Hf O Te O Te O U O O O U O U U O O O U O O O O O O O O O O O U O O", "tags": "010100001111110111111101100110010010111010000111100000100001010011010010121221122121122112221112211121211111221211112211122212121221221222121222111111111111111111111111111111", "positions_angstrom": [[3.743, 9.258, 7.591], [7.504, 5.431, 11.133], [0.996, 9.025, 6.75], [4.174, 2.735, 11.425], [5.669, 6.847, 7.757], [3.729, 0.395, 7.805], [1.188, 6.043, 6.43], [9.689, 3.949, 6.199], [8.448, 1.689, 11.079], [6.947, 8.024, 16.064], [8.954, 4.763, 13.361], [8.704, 0.922, 9.62], [1.45, 8.254, 10.871], [0.869, 7.965, 15.113], [6.398, 7.084, 9.182], [3.837, 7.337, 11.816], [3.242, 0.636, 12.418], [7.505, 5.105, 12.703], [0.101, 4.452, 10.24], [9.062, 9.918, 10.147], [6.547, 3.782, 12.723], [10.098, 6.97, 15.085], [3.985, 4.706, 6.552], [2.089, 4.908, 11.892], [4.579, 1.531, 12.391], [5.349, 4.508, 5.626], [6.988, 3.467, 7.46], [0.432, 5.012, 17.338], [2.467, 3.573, 9.641], [10.188, 5.199, 8.865], [9.614, 4.097, 7.826], [9.839, 8.225, 12.255], [8.946, 6.193, 9.149], [3.477, 3.138, 6.79], [9.367, 6.803, 19.526], [4.702, 2.614, 8.872], [6.384, 2.854, 14.038], [7.533, 1.032, 12.275], [4.044, 3.506, 10.016], [4.295, 1.884, 7.487], [1.442, 3.814, 10.879], [2.595, 9.152, 6.442], [4.532, 5.652, 7.802], [8.241, 4.316, 5.494], [0.747, 9.041, 8.361], [1.226, 2.337, 11.575], [0.879, 8.677, 12.318], [7.69, 7.932, 11.005], [1.55, 8.026, 13.619], [8.18, 1.117, 6.455], [0.695, 7.567, 6.083], [9.844, 1.242, 8.465], [0.072, 10.287, 6.262], [0.232, 5.026, 5.613], [1.939, 0.201, 10.121], [2.716, 5.594, 6.027], [6.854, 4.629, 6.308], [5.634, 1.477, 6.675], [7.288, 1.22, 8.866], [0.435, 9.506, 15.471], [9.772, 1.103, 6.813], [8.694, 9.044, 11.484], [5.046, 8.304, 7.255], [3.22, 8.6, 8.984], [4.566, 4.991, 10.412], [7.664, 6.628, 10.066], [6.85, 6.189, 6.818], [1.82, 9.153, 9.592], [0.929, 5.877, 8.041], [10.278, 2.436, 6.015], [1.816, 0.822, 11.622], [7.044, 1.832, 7.37], [6.753, 1.266, 20.998], [2.916, 3.133, 23.094], [5.11, 1.47, 19.688], [1.668, 6.625, 24.68], [5.771, 4.879, 25.104], [7.614, 1.753, 13.768], [2.696, 10.118, 21.03], [0.521, 4.876, 25.107], [1.668, 3.127, 24.68], [1.547, 1.389, 21.07], [8.166, 3.126, 23.094], [0.773, 1.705, 14.574], [6.738, 1.746, 17.114], [9.58, 8.375, 23.576], [6.918, 3.128, 24.681], [4.034, 1.472, 21.441], [2.618, 3.194, 20.983], [0.523, 8.376, 25.101], [4.33, 8.379, 23.576], [5.445, 10.129, 23.291], [1.53, 8.376, 21.373], [5.328, 4.973, 19.647], [9.394, 10.065, 19.469], [0.523, 1.378, 25.103], [8.165, 6.63, 23.094], [6.565, 6.684, 19.448], [6.743, 6.162, 13.686], [5.292, 8.331, 19.752], [2.964, 4.881, 25.052], [7.884, 6.633, 20.942], [0.194, 6.624, 23.291], [8.625, 0.13, 16.434], [4.05, 8.346, 21.481], [1.406, 9.996, 19.416], [7.999, 10.141, 20.941], [9.331, 8.411, 21.472], [0.196, 3.128, 23.29], [2.914, 10.127, 23.093], [5.946, 4.906, 17.595], [9.58, 4.875, 23.577], [4.985, 8.493, 17.685], [6.829, 8.484, 21.144], [0.197, 1.237, 19.543], [4.226, 10.121, 19.774], [8.215, 1.381, 25.052], [1.667, 10.126, 24.678], [0.166, 8.431, 19.914], [9.341, 1.371, 21.417], [4.106, 6.682, 19.619], [9.581, 1.378, 23.576], [5.772, 1.377, 25.106], [6.916, 6.628, 24.679], [7.946, 3.006, 20.911], [2.965, 8.378, 25.051], [2.698, 6.653, 21.014], [2.964, 1.379, 25.046], [6.812, 4.831, 21.124], [8.212, 4.879, 25.049], [4.33, 4.879, 23.577], [9.352, 4.751, 21.209], [8.216, 8.378, 25.052], [8.164, 10.129, 23.095], [9.813, 5.028, 15.098], [5.444, 3.128, 23.292], [2.915, 6.628, 23.094], [5.773, 8.38, 25.103], [4.399, 5.966, 15.355], [0.192, 10.126, 23.29], [4.255, 1.006, 17.685], [4.332, 1.378, 23.575], [6.918, 10.128, 24.681], [5.444, 6.63, 23.289], [2.781, 1.225, 16.508], [1.374, 4.858, 14.803], [3.933, 5.61, 12.178], [6.483, 3.108, 19.374], [2.455, 5.223, 16.339], [4.031, 4.881, 21.428], [1.101, 3.201, 19.4], [4.935, 2.121, 13.876], [6.28, 6.131, 15.78], [6.675, 10.016, 18.926], [6.188, 9.893, 16.933], [0.07, 5.012, 19.368], [6.506, 3.734, 15.358], [0.823, 10.319, 12.432], [8.521, 4.743, 18.453], [9.965, 0.914, 15.491], [1.952, 7.31, 16.138], [2.906, 3.052, 16.353], [9.284, 3.04, 16.001], [0.992, 1.237, 17.382], [1.499, 4.953, 21.084], [1.325, 6.779, 19.368], [8.103, 10.06, 12.597], [9.026, 2.47, 19.17], [5.527, 10.242, 15.3], [5.968, 0.879, 11.856], [8.126, 5.53, 16.149], [7.625, 3.366, 17.468], [3.984, 3.154, 19.519], [3.237, 5.204, 17.947]]}, "run_times": ["melt and quench of 2 cells with the learned potential PET-MAD, 64 runs (174 atoms): 2,227 to 6,177 s each on 4 vCPUs (AMD EPYC, Intel Xeon).", "r²SCAN relaxation, 127 runs (174 atoms): 573 to 6,241 s each on 16 vCPUs (AMD EPYC, Intel Xeon).", "HSE06 single point, 4 runs (174 atoms): 844 to 1,177 s each on 16 vCPUs (AMD EPYC)."]}